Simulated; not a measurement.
{"formula": "Mg2Ta2VO8", "space_group": "C2/c", "property": "band gap", "method": {"name": "HSE06, without phonons or spin–orbit coupling, but for the values that name the coupling", "program": "dft", "known_error": "In our tests on seven magnetic oxides of Ti or V, HSE06's gap was 0.9 to 2.2 eV wider than the measured one."}, "notes": ["HSE06's band edges were sought on its k-mesh, at points where the ground state's bands lie at or near their edges, and where its own levels pointed to a narrower gap. So a place that symmetry doesn't fix is usually taken from those bands, and is only rough.", "Excitations within a partly filled d shell can absorb light far below this gap.", "That is with the moments along c, and is only an estimate, since a magnet's band edges may be other states in the two methods.", "Coordinates of k are in the reciprocal axes of the conventional cell.", "The remaining notes are on the crystal's structure and ground state.", "r²SCAN+U can choose the wrong magnetic order, or give one to a crystal that really has none."], "structure": {"cell": {"a": 19.021, "b": 5.955, "c": 5.157, "beta": 89.65}, "sites": [["Mg", "8f", 0.2279, 0.1419, 0.2462], ["Ta", "8f", 0.1167, 0.3355, 0.7472], ["V", "4e", 0, 0.1418, 0.25], ["O", "8f", 0.0602, 0.1257, 0.5941], ["O", "8f", 0.0717, 0.3897, 0.0831], ["O", "8f", 0.1869, 0.397, 0.4564], ["O", "8f", 0.1914, 0.1459, 0.8834]], "relaxed_in": "r²SCAN+U (U = 1 eV on V)", "starting_structure": "a calculated one from the Materials Project"}, "values": {"band_gap_eV": 2.56, "gap_type": "indirect", "valence_top_at": "near k = (0.27, 0.5, 0)", "conduction_bottom_at": "near k = (0.04, 0.29, −0.43)", "least_direct_gap_eV": 2.6, "least_direct_gap_at": "zone-boundary point k = (0.5, 0.5, 0.5)", "band_gap_with_spin_orbit_eV": 2.53, "sizes_of_the_largest_moments_within_atomic_spheres_μB": {"V": 2.22}}, "ground_state": {"method": "r²SCAN+U", "program": "dft", "energy_above_hull_meV_per_atom": 10, "band_gap_eV": 1.73, "band_gap_with_spin_orbit_eV": 1.7, "magnetic_order": "antiferromagnetic"}, "notes_on_the_results": {"notes": ["The gap with spin–orbit coupling is HSE06's, less the 0.03 eV that the coupling takes from the gap in r²SCAN+U on this structure."]}, "run_times": {"this_property": ["HSE06 single point with band energies (26 atoms, 24 k-points, bands at 4 k-points, spin-polarised): 11 min on 16 vCPUs (Intel Xeon)."]}}